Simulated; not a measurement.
{"formula": "TiTaFeRu", "space_group": "F-43m", "property": "optical response and colour of a metal", "method": {"name": "r²SCAN", "program": "dft", "known_error": "In our tests on 21 metals, its reflectance near 633 nm missed the measured one by 4 percentage points in the median, but by 19 to 28 in copper, TiN and AuAl₂, and in an earlier test by 38 in VN."}, "notes": ["The spectrum is that of independent particles, without local fields or spin–orbit coupling. The free electrons' damping isn't calculated, but taken as 0.1 eV. The transitions between bands are smeared by 0.1 eV, and their lifetimes, which would smooth peaks and dips, are left out.", "A reflectance is a flat surface's at normal incidence, and the colour is that of its mirror reflection in daylight. They and ε are means over polarisations. The film is free-standing and has that mean ε, and the sunlight is AM1.5G. The sphere is far smaller than the wavelength, and a value for a range is a mean over photon energy.", "These are the figures of the magnetic order that is given, and can change much with that order. The plasma energy and colour can be far off if the moments are false. Its magnetic order, with its orbitals, has less symmetry than the structure, and so adds to any difference between polarisations. Domains, or warmth, would average that part out.", "The lowest plasmon is taken as the first energy at which ε₁ rises through zero with an ε₂ under 2, or under 5 if that zero is sharp. The strongest peak of energy loss can lie far higher. Over 8 eV ε₁ often grazes zero, so the plasmon can be many eV wide, and another zero could have counted. Its energy hasn't been tested against measurement.", "The remaining notes are on the crystal's structure and ground state.", "r²SCAN puts the magnetic metals Cr, Fe and Co too low in energy beside many of their compounds, so one that has been made can seem unstable, most of all where that element is among its competing phases.", "r²SCAN can give a metal moments that are too large, or that the real one lacks, and can choose the wrong order."], "values": {"unscreened_plasma_energy_of_free_electrons_eV": 3.94, "lowest_plasmon_eV": 10.23, "interband_onset_eV": null, "reflectance_percent": {"450 nm": 57, "550 nm": 59, "633 nm": 56, "650 nm": 56}, "permittivity_at_633_nm": {"ε1": 12, "ε2": 31}, "interband_ε2": {"0.5 eV": 70, "0.75 eV": 50, "1 eV": 34, "1.25 eV": 25, "1.5 eV": 27, "2 eV": 31, "3 eV": 23, "5 eV": 19}, "colour_CIELAB": {"L*": 81, "a*": -2, "b*": 1, "C*": 3}, "sunlight_absorbed_by_an_opaque_piece_percent": 42, "daylight_through_a_10_nm_film_percent": 13, "width_of_hyperbolic_range_eV": null, "absorption_of_a_small_sphere_in_water_um2_per_um3": {"400 to 700 nm": 8.9, "700 to 1350 nm": 4.2}, "mean_interband_ε2_from_800_to_2500_nm": 40}, "structure": {"cell": {"a": 6.155}, "sites": [["Ti", "4a", 0, 0, 0], ["Ta", "4b", 0.5, 0.5, 0.5], ["Fe", "4c", 0.25, 0.25, 0.25], ["Ru", "4d", 0.75, 0.75, 0.75]], "relaxed_in": "r²SCAN", "starting_structure": "a calculated one from the Alexandria database"}, "ground_state": {"method": "r²SCAN", "program": "dft", "energy_above_hull_meV_per_atom": 82, "magnetic_order": "antiferromagnetic"}, "notes_on_the_results": {"notes": ["The free electrons' plasma energy is 3.94 eV (4.1 along a, 4.1 along b and 3.7 along c). The mean ε₁ first rises through zero at 1.10 eV, but with an ε₂ of 29 that is too damped to count as a plasmon. The lowest zero that is sharp, or has little loss, is the plasmon at 10.23 eV.", "Up to 8 eV, the mean ε₂ of the transitions between bands has local peaks of 72 at 0.5 eV, 33 at 2.2 eV and 20 at 4.8 eV. It is already over 1 at 0.3 eV, the lowest energy that is looked at, so no onset is given. A clear window, in which it stays under 1 just above the plasmon, is looked for only where the plasmon lies under 5 eV.", "The absorption of a small sphere of it in water has no strong, clear peak between 0.5 and 5 eV, but rises to 28 μm² per μm³ by 5 eV. The sphere's plasmon needs ε₁ near −3.5 and a small ε₂.", "From 2.71 eV to 3.41 eV, ε₁ is negative for one polarisation and positive for another, and that is the widest of several such stretches. But to count as hyperbolic it has to be larger in size than ε₂ in both, and no such range is 0.05 eV wide. Within that stretch it comes nearest at 2.82 eV, where ε is −1.6 + 26i along c and 1.5 + 23i along a.", "The order of its spins splits polarisations that the structure makes alike, so its contrast between polarisations and any hyperbolic range may owe something to that order, and aren't given as values."]}, "run_times": {"this_property": ["r²SCAN single point with independent-particle optics (8 atoms, 2,048 k-points, 136 bands, k·p interpolation between the k-points, spin-polarised): 4.8 min on 16 vCPUs (Intel Xeon)."]}}